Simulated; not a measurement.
{"formula": "CaZrS3", "space_group": "Pnma", "property": "relaxed structure and formation energy", "method": {"name": "r²SCAN", "program": "dft", "known_error": "On compounds other than oxides and halides in our tests, it missed measured formation enthalpies by 0.06 eV per atom and volumes by 1.6% on average. Its competing phases and elements may have used any of our builds. Put on one zero, their energies agreed within 0.13 meV per atom in nine of ten, but about one magnetic run in fifty ended in another state."}, "notes": ["A learned potential took the relaxation's first steps, and DFT finished it. No distortion of lower symmetry was looked for, except any that an order of spins or orbitals brings, so the crystal may be unstable against one.", "The hull is built from a list of measured and predicted phases of these elements, in the same method. Most of those were relaxed by a learned potential and then loosely by DFT, which in a few left the potential's cell as it was.", "In our tests the cohesive energies of 22 transition metals missed by 0.4 eV per atom on average, and a compound carries its elements' errors in proportion.", "A label such as S1 counts that element's sites, in the structure's order.", "A crystal with this formula and space group has been made, but this one began from another, predicted structure, and needn't have the same arrangement of atoms.", "The formation energy is relative to fcc Ca, ω-Zr (lower in r²SCAN than its usual form) and orthorhombic S₈.", "The gap in r²SCAN is typically 20 to 30% too narrow, by our tests."], "values": {"formation_energy_eV_per_atom": -2.023, "energy_above_hull_meV_per_atom": 41, "cohesive_energy_eV_per_atom": 5.35, "band_gap_eV": 1.54, "gap_is_direct": false, "least_direct_gap_eV": 1.61, "density_g_per_cm3": 3.62, "volume_Å3_per_atom": 20.85, "magnetic_order": "none", "dimensions_of_bonding": 3, "is_polar": false, "nearest_neighbours_Å": {"Zr–S": 2.54, "Ca–S": 2.75}, "neighbours": {"Ca": "8 S at 2.75 to 3.28 Å", "Zr": "7 S at 2.54 to 2.77 Å", "S1": "3 Zr (2 at 2.62 and 1 at 2.77 Å) and 2 Ca at 3.13 and 3.28 Å", "S2": "1 Zr at 2.54 Å and 4 Ca (2 at 2.75 and 2 at 2.85 Å)", "S3": "3 Zr (2 at 2.63 and 1 at 2.76 Å) and 2 Ca at 2.98 Å"}, "shortest_distances_of_other_pairs_Å": {"Ca–Ca": 3.82, "Zr–Zr": 3.85, "Ca–Zr": 3.91}, "lowest_mixture_of_other_formulas": [{"formula": "ZrS2", "space_group": "P-3m1", "share_of_atoms": 0.5, "formation_energy_eV_per_atom": -1.793, "structure_is_from": "the Materials Project"}, {"formula": "Ca6ZrS8", "space_group": "Fm-3m", "share_of_atoms": 0.5, "formation_energy_eV_per_atom": -2.335, "structure_is_from": "our own calculations"}], "energy_above_that_mixture_meV_per_atom": 41}, "structure": {"cell": {"a": 7.172, "b": 3.853, "c": 15.087}, "sites": [["Ca", "4c", 0.1246, 0.25, 0.2066], ["Zr", "4c", 0.2582, 0.25, 0.9553], ["S", "4c", 0.0147, 0.25, 0.4074], ["S", "4c", 0.1686, 0.25, 0.7924], ["S", "4c", 0.3747, 0.25, 0.556]], "relaxed_in": "r²SCAN", "before_relaxation": {"source": "a calculated one from the Alexandria database", "space_group": "Pnma", "cell": {"a": 7.182, "b": 3.864, "c": 15.184}, "sites": [["Ca", "4c", 0.1261, 0.25, 0.2061], ["Zr", "4c", 0.2579, 0.25, 0.9552], ["S", "4c", 0.0141, 0.25, 0.4077], ["S", "4c", 0.1678, 0.25, 0.7923], ["S", "4c", 0.3759, 0.25, 0.5561]]}}, "notes_on_the_results": {"notes": ["Through its 8 S, Ca shares faces with 4 Ca and 1 Zr, edges with 4 Zr, and corners with 4 Ca and 5 Zr. Through its 7 S, Zr shares a face with 1 Ca, edges with 4 Ca and 6 Zr, and corners with 5 Ca.", "Another structure of this formula, one from the Materials Project in space group Pnma too but with its atoms arranged differently, lies 13 meV per atom below the crystal. That structure has a formation energy of −2.035 eV per atom and 22.3 Å³ per atom, and is listed with 20 atoms in its primitive cell. On its own mesh of k-points, that structure's gap is 1.6 eV in r²SCAN.", "No moments survive from a start with parallel spins.", "The band gap is indirect, from Γ to a point near k = (0.37, 0, 0). The least direct gap lies at Γ. Here k is in the reciprocal axes of the conventional cell."]}, "run_times": {"relaxation_and_ground_state": ["The learned potential PET-MAD, first guess at the structure, which DFT may not use (20 atoms): 17 s on 4 vCPUs (AMD EPYC).", "r²SCAN single point, 2 runs (20 atoms): 21 s (24 k-points, spin-polarised) and 34 s (96 k-points) on 4 vCPUs (AMD EPYC).", "r²SCAN relaxation (20 atoms, 24 k-points, 5 steps): 11 s on 16 vCPUs (AMD EPYC).", "r²SCAN single point with band energies (20 atoms, 24 k-points, bands at 58 k-points): 12 s on 16 vCPUs (AMD EPYC).", "r²SCAN single point with band energies (20 atoms, 24 k-points, bands at 11 k-points): 22 s on 4 vCPUs (AMD EPYC).", "Together these used 12 vCPU-minutes."]}}